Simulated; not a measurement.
{"formula": "BaCoRhO6", "space_group": "P1", "property": "piezoelectric response", "method": {"name": "r²SCAN+U (U = 2.3 eV on Co), from the Berry phases and stresses of strained cells, the Born charges and the vibrations at Γ, at 0 K, with those charges from Berry phases, and with the electronic permittivity in HSE06, in its magnetic order", "program": "dft", "known_error": "In our tests of r²SCAN on three crystals like wurtzite, d₃₃ was 2 to 20% from the measured one, and a soft crystal's coefficients, or those whose electrons' and atoms' parts largely cancel, can be much further off; none of those tests was on a magnet."}, "notes": ["Perturbation theory here doesn't take r²SCAN with spin, so the electronic permittivity, on which k² and g rest in part, is HSE06's. In our tests HSE06's electronic permittivity was 5% below the measured one in MnO, and 7 to 25% below PBEsol+U's in four oxides.", "The coefficients are the independent ones of one domain, in Voigt's notation, with x along a and y in the plane of a and b. e is for a held strain, and d for a free crystal. Both change sign in the inverted crystal.", "The remaining notes are on the crystal's structure and ground state.", "The crystal's structure is within 0.1 Å of space group P312.", "r²SCAN+U can choose the wrong magnetic order, or give one to a crystal that really has none.", "With a U, an order of the d orbitals can distort a crystal far more than it really does."], "caution": "The crystal's structure or ground state is in some doubt; see the notes after the results.", "values": {"largest_longitudinal_e_C_per_m2": 0.21, "largest_longitudinal_d_pC_per_N": 2.5, "largest_shear_d_pC_per_N": 7.9, "size_of_hydrostatic_d_pC_per_N": 1.2, "largest_longitudinal_g_mV_m_per_N": 13.4, "largest_thickness_coupling_k2_percent": 0.2, "largest_shear_thickness_coupling_k2_percent": 1.2, "largest_clamped_film_e31f_C_per_m2": 0.55, "largest_harvesting_figure_GPa": 1.7, "e_C_per_m2": {"e11": 0.13, "e12": -0.17, "e13": -0.19, "e14": -0.23, "e15": -0.02, "e16": 0.16, "e21": 0.1, "e22": -0.19, "e23": -0.02, "e24": -0.01, "e25": 0.2, "e26": 0.03, "e31": 0.17, "e32": -0.15, "e33": 0.06, "e34": 0.04, "e35": 0.0, "e36": -0.06}, "d_pC_per_N": {"d11": 2.4, "d12": -1.7, "d13": -1.8, "d14": -6.0, "d15": -2.6, "d16": 0.9, "d21": 0.4, "d22": -0.7, "d23": 0.0, "d24": 0.0, "d25": 5.3, "d26": 0.6, "d31": 2.1, "d32": -2.3, "d33": 0.6, "d34": 0.4, "d35": -2.3, "d36": -1.4}}, "structure": {"cell": {"a": 4.994, "b": 5.038, "c": 5.786, "alpha": 89.84, "beta": 89.55, "gamma": 60.61}, "sites": [["Ba", "1a", 0, 0, 0], ["Co", "1a", 0.3301, 0.3272, 0.5013], ["Rh", "1a", 0.6652, 0.6685, 0.5013], ["O", "1a", 0.0071, 0.6154, 0.3177], ["O", "1a", 0.0115, 0.3771, 0.6843], ["O", "1a", 0.3742, 0.0157, 0.3205], ["O", "1a", 0.3749, 0.6124, 0.6815], ["O", "1a", 0.6132, 0.0041, 0.687], ["O", "1a", 0.6191, 0.3737, 0.323]], "relaxed_in": "r²SCAN+U (U = 2.3 eV on Co)", "starting_structure": "a calculated one from the Alexandria database"}, "ground_state": {"method": "r²SCAN+U", "program": "dft", "energy_above_hull_meV_per_atom": 93, "magnetic_order": "antiferromagnetic"}, "notes_on_the_results": {"notes": ["For one entry of the Born tensor of the site Co, r²SCAN+U gives 5.63 e and HSE06 gives 7.86 e. So large a difference is rare in our runs, and either calculation's Born charges may be far off, as may any figure that rests on them.", "Elastic constants, with the atoms free and no field: C₁₁ = 184, C₁₂ = 95.9, C₁₃ = 61.1, C₂₂ = 191, C₂₃ = 65.1, C₃₃ = 128, C₄₄ = 36.1, C₅₅ = 33.8 and C₆₆ = 50.5 GPa, among others.", "The longitudinal e is largest in size along (x, y, z) = (0.94, 0.35, 0.03), at +0.21 C/m². Of that, +0.49 comes from the electrons with the atoms held, and −0.28 from the atoms' shifts, to which the vibration at 481 cm⁻¹ (96% O, by kinetic energy) gives −0.25.", "A plate's most nearly longitudinal thickness vibration has a coupling k² of up to 0.2%, with the plate's normal along (x, y, z) = (−0.56, 0.21, 0.80). Along it, the static permittivity with the cell held is 16.6, and the stiffness against stretching is 129 GPa. A shear thickness vibration's k² is up to 1.2%, with the normal along (x, y, z) = (0.63, 0.50, 0.60). Its motion is along (x, y, z) = (−0.60, 0.71, 0.38), with an e of 0.29 C/m² in size and a stiffness at zero field of 45.0 GPa. The static permittivity along that normal is 17.4.", "In a film that its substrate holds in the plane, the transverse coefficient e₃₁,f, which is the charge on its faces for a stretch in the plane, is up to 0.55 C/m² in size, with the film's normal along (x, y, z) = (0.95, 0.31, 0.07). With that normal, e₃₁,f is −0.55 C/m² for a stretch along (x, y, z) = (−0.30, 0.77, 0.56), against −0.11 for one across that. Of the −0.55, −0.10 comes from the electrons with the atoms held, and −0.45 from the atoms' shifts. The harvesting figure e₃₁,f²/ε is up to 1.7 GPa, with the normal along (x, y, z) = (0.94, 0.32, 0.06), where the film's relative permittivity is 20.7.", "In size, the largest longitudinal d is 2.5 pC/N, along (x, y, z) = (0.99, 0.14, −0.05). The largest voltage coefficient g of a plate with electrodes on its faces, which is d over the free crystal's permittivity, both along its normal, is 13.4 mV m/N, along (x, y, z) = (−0.35, 0.08, 0.93). The largest shear coefficient of any cut is 7.9 pC/N in size, with the field along (x, y, z) = (0.69, −0.55, 0.48), and the shear in the plane normal to the field. The hydrostatic coefficient, which is the polarisation that an equal pressure on all sides gives, is 1.2 pC/N in size.", "A comparison in PBEsol, with a U of 3.32 eV on Co and 3.5 eV on Rh, on the crystal relaxed again, gave no result. In PBEsol+U the least direct gap is only 0.26 eV, under our limit of 0.3 eV, below which the response to a field may not be converged. That relaxation, and any run in PBEsol with phonons or Berry phases, count in this record's times, but not in its values.", "The remaining notes are on the crystal's structure and ground state.", "The crystal's relaxation began in space group P312 with 9 atoms in the primitive cell, and didn't keep that symmetry.", "The crystal has moments on Rh, which has no U, and in our tests on such compounds the gap in r²SCAN+U was typically a third of HSE06's.", "The ground state leaves out spin–orbit coupling, which is strong on Rh, and can change or remove the moments, and with them the order and any gap."]}, "run_times": {"this_property": ["r²SCAN+U finite-difference Γ-point phonons with their ground state (18 atoms, 150 k-points, spin-polarised): 31 min on 16 vCPUs (Intel Xeon).", "r²SCAN+U single point with Berry-phase polarisation, 68 runs (18 atoms, spin-polarised): from 36 s to 6.6 min (both of those: 280 k-points) on 16 vCPUs, summing to 2.2 h.", "HSE06 single point (18 atoms, 32 k-points, spin-polarised): 12 min on 16 vCPUs (Intel Xeon).", "HSE06 DFPT permittivity and Born charges with their ground state (18 atoms, 32 k-points, further k-points of its own for the field's response, spin-polarised): 16 min on 32 vCPUs (Intel Xeon).", "PBEsol+U single point, 14 runs (18 atoms, spin-polarised): from 15 s (24 k-points, light settings) to 65 s (36 k-points) on 4 vCPUs (Intel Xeon), summing to 8.7 min.", "PBEsol+U single point (18 atoms, 192 k-points, spin-polarised): 27 s on 16 vCPUs (AMD EPYC).", "PBEsol+U search for the lowest filling of the orbitals, 2 runs (18 atoms, 12 k-points, spin-polarised, light settings): 15 s to 2.5 min each on 4 vCPUs (Intel Xeon).", "PBEsol+U relaxation, 2 runs (18 atoms, spin-polarised): 27 s (150 k-points, 2 steps) and 37 s (72 k-points, 9 steps) on 16 vCPUs (AMD EPYC).", "PBEsol+U single point with band energies, 3 runs (18 atoms, 150 k-points, spin-polarised): from 21 s (bands at 15 k-points) to 66 s (bands at 251 k-points) on 16 vCPUs (AMD EPYC), summing to 1.9 min.", "Together these used 56 vCPU-hours."]}}